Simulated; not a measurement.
{"formula": "RbCe(SO4)2·H2O", "space_group": "P2_1/c", "property": "band gap and magnetic moments under pressure", "method": {"name": "r²SCAN+U (U = 1 eV on Ce), from cells of slightly less and more volume with the shape and atoms relaxed, at 0 K", "program": "dft", "known_error": "In our tests of r²SCAN on nine mostly stiff crystals without moments, the gap's dE/d ln V was on average 1.0 eV from the measured one and its dE/dP 7 meV per GPa, though a soft crystal's error per GPa can be many times that, and those tests say nothing of a magnet's slopes."}, "notes": ["The remaining notes are on the crystal's structure and ground state.", "In our tests on UO₂, CeO₂ and CeF₃, the gap in r²SCAN+U was about 1 to 3 eV too narrow (against the measured gaps in Chen and Kaltsoyannis, J. Phys. Chem. C 126, 11426, 2022; Lukens et al., Chemical Science, 2023; and Itoh et al., Journal of Luminescence, 2009).", "r²SCAN+U can choose the wrong magnetic order, or give one to a crystal that really has none."], "caution": "Some of these results are doubtful; see the notes after them.", "values": {"gap_slope_with_pressure_meV_per_GPa": -3.4, "gap_slope_with_log_volume_eV": 0.1, "least_direct_gap_slope_with_log_volume_eV": 0.09, "log_moment_slope_with_log_volume": 0.02, "hydrostatic_bulk_modulus_GPa": 28.9}, "structure": {"cell": {"a": 10.279, "b": 8.631, "c": 10.451, "beta": 118.59}, "sites": [["Rb", "4e", 0.2154, 0.1853, 0.189], ["Ce", "4e", 0.2658, 0.6595, 0.0343], ["H", "4e", 0.2761, 0.5178, 0.4232], ["H", "4e", 0.4023, 0.4951, 0.5825], ["S", "4e", 0.0516, 0.6318, 0.1769], ["S", "4e", 0.4792, 0.6862, 0.8905], ["O", "4e", 0.0546, 0.7447, 0.0709], ["O", "4e", 0.0692, 0.7112, 0.3089], ["O", "4e", 0.0918, 0.0496, 0.3897], ["O", "4e", 0.1779, 0.5239, 0.2141], ["O", "4e", 0.3051, 0.5415, 0.5248], ["O", "4e", 0.3317, 0.6107, 0.8305], ["O", "4e", 0.4084, 0.0795, 0.6086], ["O", "4e", 0.4684, 0.68, 0.2963], ["O", "4e", 0.4807, 0.2389, 0.4609]], "relaxed_in": "r²SCAN+U (U = 1 eV on Ce)", "starting_structure": "a measured one from the Crystallography Open Database"}, "ground_state": {"method": "r²SCAN+U", "program": "dft", "energy_above_hull_meV_per_atom": 0, "band_gap_eV": 2.02, "magnetic_order": "ferromagnetic", "kind_of_order_is_decided_in_this_method": false}, "notes_on_the_results": {"notes": ["With 2% less and more volume (steps of 0.02 in ln V), and the shape and atoms relaxed, in the same magnetic order, the pressure changes by +0.61 and −0.54 GPa, which is a bulk modulus of 28.9 GPa. Each 1% of volume changes a by 0.05%, b by 0.73% and c by 0.31%, and the angles too.", "The r²SCAN+U gap changes by −2 meV when squeezed and by +2 meV when stretched, so dE/d ln V is 0.10 eV and dE/dP is −3.4 meV per GPa.", "The gap stays direct, so the least direct gap has nearly the same slope.", "The integral of the spin density's size, which is 0.07 μB per atom, changes by −0.03% when squeezed and by +0.04% when stretched, so d ln m/d ln V is 0.02. The net moment doesn't change.", "A slope of under 1 eV in the volume is within the method's error, so even its sign is unsure.", "The remaining notes are on the crystal's structure and ground state.", "The magnetic order is undecided, since the lowest states are too close to rank with confidence."]}, "run_times": {"this_property": ["r²SCAN+U relaxation in a fixed cell, 9 runs (60 atoms, 60 k-points, spin-polarised): from 20 min (6 steps) to 78 min (11 steps) on 16 vCPUs (Intel Xeon), summing to 6.0 h.", "r²SCAN+U single point with band energies, 3 runs (60 atoms, 60 k-points, bands at 44 k-points, spin-polarised): 4.6 to 11 min each on 16 vCPUs, summing to 26 min.", "Together these used 103 vCPU-hours."]}}